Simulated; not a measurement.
{"formula": "Ti2Nb8Rh", "space_group": "C2/m", "property": "plasma frequency and Fermi velocity", "method": {"name": "r²SCAN", "program": "The DFT code and BoltzTraP2 26.3.1", "known_error": "In our tests on 28 metals, its plasma frequencies missed the measured ones by 13% in the median and were mostly too high, most of all in the magnets Fe and FeSn, at 1.7 and 2.6 times the measured."}, "notes": ["BoltzTraP2 interpolated the bands from 13286 irreducible k-points. The sums over the Fermi surface are at 300 K, without spin–orbit coupling. The plasma frequency is Drude's, unscreened. All electrons are taken to have one mean free path λ, which isn't calculated. Correlations that make electrons heavier are left out."], "structure": {"cell": {"a": 15.348, "b": 4.635, "c": 5.359, "beta": 89.93}, "sites": [["Ti", "4i", 0.3638, 0, 0.1875], ["Nb", "4i", 0.0895, 0, 0.5492], ["Nb", "4i", 0.1795, 0, 0.0925], ["Nb", "4i", 0.2711, 0, 0.6446], ["Nb", "4i", 0.454, 0, 0.7226], ["Rh", "2a", 0, 0, 0]], "relaxed_in": "r²SCAN", "starting_structure": "a calculated one from the Alexandria database"}, "values": {"plasma_frequency_eV": 3.99, "rms_fermi_velocity_1e5_m_per_s": 2.82, "resistivity_times_mean_free_path_1e-16_ohm_m2": 9.48, "lowest_plasma_frequency_eV": 3.76, "highest_plasma_frequency_eV": 4.28, "resistivity_times_mean_free_path_along_best_axis_1e-16_ohm_m2": 8.52, "resistivity_times_mean_free_path_along_worst_axis_1e-16_ohm_m2": 10.2}, "ground_state": {"method": "r²SCAN", "program": "dft", "energy_above_hull_meV_per_atom": 105, "magnetic_order": "none"}, "notes_on_the_results": {"notes": ["The plasma frequency is 4.28 eV at 2° from the normal to the bc plane, 3.91 at 2° from c and 3.76 along b, with a root mean square of 3.99. On their own k-mesh, these sums have 1.33 states per eV and atom at the Fermi level.", "The resistivity times λ is 8.52 × 10⁻¹⁶ Ω m² at 7° from a, 9.92 at 7° from the normal to the ab plane and 10.2 along b, with a harmonic mean of 9.48."]}, "run_times": {"this_property": ["r²SCAN single point with band energies, 27 runs (11 atoms, 240 k-points): from 20 s (bands at 1,034 k-points) to 60 s (bands at 1,208 k-points) on 16 vCPUs, summing to 16 min.", "BoltzTraP2, band interpolation and Boltzmann transport, 4 runs (11 atoms, 11 bands): from 4 s (113 irreducible k-points) to 29 s (2,261 irreducible k-points) on 4 vCPUs (AMD EPYC), summing to 42 s.", "BoltzTraP2, band interpolation and Boltzmann transport, 2 runs (11 atoms, 11 bands): 1.7 min (6,202 irreducible k-points) and 9.1 min (13,286 irreducible k-points) on 32 vCPUs (AMD EPYC).", "Together these used 10 vCPU-hours."]}}